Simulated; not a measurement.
{"material": "amorphous SiO₂/largely crystalline HfO₂ with an oxide layer of 50% Nd and 50% P", "family": "dipole layers between amorphous silica and largely crystalline hafnia", "design": {"dopant": "Nd", "codopant": "P", "share": 50}, "added_cations_1e14_per_cm2": {"Nd": 3.63, "P": 3.63}, "method": "Learned potentials made this structure. NEP89 quenched the two films, and PET-MAD relaxed them, and then, with every mass set to 25 u, melted the middle of the stack at 5000 K, held it at 3200 K for 4.5 ps, cooled it to 1400 K in 9 ps and then to 100 K, and relaxed it. r²SCAN in our DFT code at 500 eV (PAW, Γ point, dipole correction) then relaxed it for up to 12 steps, towards 0.12 eV/Å. Atoms tagged 0 stayed where the potentials put them, and those tagged 2 moved as one body. The undoped stacks' and crystalline oxides' values were calculated beforehand in our DFT code, with the same PAW files. A threshold shift is the vacuum step of a blank, which is the same stack with a layer of HfO₂, less this stack's. The learned potential is poor for open 4f shells, so it melted La in place of Nd, and only the DFT relaxation tells the two apart. There Nd is trivalent, with its 4f electrons held in the core, so their levels are left out of the gap. In trials with P alone, no chain of bonds joined the silica to the hafnia in 3 of 16 cells. The shift of such a cell is that of two separate faces with the oxide between them, and not of a bonded gate stack.", "check_against_measurements": "This method missed its check: for six elements, differences between mean shifts were 0.32 V off, where 0.25 was allowed and predicting no change gives 0.44. That supports a large change's direction, and not its size. The other quantities are unchecked. No measured shift was compared for Nd. No measured shift was compared for P.", "limits": "There is no silicon channel, gate metal or fixed charge, and the layer was put at the interface by hand. The potentials have no explicit long-range electrostatics. PET-MAD's energies favour large dipoles more than r²SCAN's do, so it probably exaggerates differences between layers. The slab's free faces can set its gap. The melt's height is fixed by an assumed volume for each oxide, which the added thickness mostly repeats.", "note": "This is one small glass. Its step scatters from glass to glass by 0.6 to 1.2 V, depending on the layer, so only the mean of many is a prediction. A state's shares are as our DFT code divides it among the atoms, and another division would give other shares.", "caution": "Some of these results are doubtful; see the notes after them.", "zero_of_the_shifts": "The blank only adds HfO₂ to HfO₂, which should shift nothing, yet its vacuum step lies 0.26 ± 0.05 V from that of the stack with no layer, for an unknown cause. So the zero of these shifts is unsure by about that much, and those from the blank were mostly more negative than the measured ones.", "threshold_shift_of_all_cells_V": {"mean": -0.519, "standard_error": 0.081, "cells": 128, "mean_from_the_stack_with_no_layer": -0.254}, "r2SCAN": {"vacuum_step_hafnia_less_silica_eV": -0.863, "slab_gap_eV": 4.259, "highest_filled_state_shares": {"O": 0.95, "Si": 0.0, "Hf": 0.03, "P": 0.01, "Nd": 0.01}, "lowest_empty_state_shares": {"O": 0.47, "Si": 0.01, "Hf": 0.45, "P": 0.0, "Nd": 0.07}, "threshold_shift_V": 0.115, "largest_force_left_eV_per_angstrom": 0.098, "dopants": {"Nd": {"effective_coordination_number": 4.84, "oxygen_bond_angstrom": 2.342, "share_of_its_oxygens_on_Si": 0.19, "share_of_its_oxygens_on_Hf": 0.52}, "P": {"effective_coordination_number": 3.91, "oxygen_bond_angstrom": 1.541, "share_of_its_oxygens_on_Si": 0.12, "share_of_its_oxygens_on_Hf": 0.5}}, "Si_O_Si_bridges": 45, "oxygens_on_one_Si": 6, "O_O_bonds": 0}, "structure_from_the_learned_potentials": {"cell_angstrom": [10.5, 10.5, 30.0], "elements": "O Si Si O Si Si O O O O O O O O Si Si O Si O O Si O Si O O O O O O O O O Si Si Si Si O Si O O O O O O O O O Si Si Si O O Si O Si Si Si O O Si O Si O O O O O O O O Si O O O O Hf O Hf Hf O O Hf O O Hf O O O O O O O O O Hf O O O O Hf Hf O Hf Hf Hf O O Hf O Hf O O Hf Hf Hf O Hf O Hf Hf O Hf O O O O O O O O O O O O Hf O O Hf O O Hf Hf O O O P Nd O O O O P O O O O Nd O O O O P O O P Nd Nd O", "tags": "001111010100100111101010100001111000001110011111100001000101111000001001212112212111211222221112121212211222212222211212111111122121111222211212111111111111111111111111", "positions_angstrom": [[3.792, 8.636, 7.769], [7.759, 6.128, 6.036], [9.884, 1.04, 9.552], [5.447, 9.376, 12.614], [0.313, 8.558, 9.098], [3.069, 8.929, 10.452], [2.529, 9.743, 5.84], [4.238, 5.296, 10.018], [0.84, 8.974, 7.643], [9.784, 7.291, 9.195], [9.82, 1.981, 8.172], [0.315, 0.647, 6.152], [1.691, 8.258, 9.917], [5.934, 2.507, 5.746], [5.158, 8.145, 8.51], [5.804, 0.428, 12.14], [7.262, 0.753, 12.733], [3.161, 1.24, 9.159], [4.743, 1.505, 12.729], [5.305, 6.587, 8.128], [1.583, 2.658, 11.048], [7.894, 6.068, 7.647], [4.951, 5.345, 11.49], [7.062, 10.428, 5.7], [6.629, 2.965, 9.907], [6.581, 5.103, 5.588], [7.075, 1.338, 7.898], [5.059, 8.904, 5.463], [7.426, 7.683, 5.627], [4.586, 8.354, 10.019], [3.01, 8.604, 12.028], [5.917, 0.536, 10.495], [7.579, 4.039, 10.662], [0.003, 4.905, 6.175], [1.467, 10.311, 6.925], [2.9, 5.617, 5.969], [6.392, 8.9, 7.768], [5.436, 4.038, 6.053], [7.654, 8.808, 17.222], [4.882, 6.737, 12.382], [8.615, 1.087, 10.551], [0.161, 3.307, 6.022], [8.515, 2.015, 5.849], [6.579, 5.144, 11.356], [9.919, 0.542, 12.925], [0.625, 1.531, 10.459], [2.778, 2.658, 9.913], [8.648, 0.23, 12.009], [6.112, 1.544, 9.216], [7.073, 1.446, 6.279], [10.377, 5.223, 7.774], [4.625, 1.343, 8.477], [3.629, 8.592, 6.133], [8.609, 4.887, 9.756], [6.535, 8.962, 6.129], [9.963, 1.967, 6.552], [4.356, 5.309, 8.393], [2.304, 2.322, 12.472], [9.2, 5.596, 5.454], [3.797, 2.794, 13.098], [3.095, 0.029, 10.237], [4.308, 8.219, 12.9], [10.062, 9.936, 9.451], [1.372, 5.433, 5.501], [4.016, 4.548, 5.382], [2.956, 5.472, 7.595], [5.168, 4.098, 7.669], [2.117, 0.875, 7.999], [9.553, 0.391, 16.122], [3.246, 7.139, 5.561], [9.157, 5.873, 8.627], [8.478, 9.13, 11.771], [4.323, 7.409, 24.618], [1.03, 5.585, 19.063], [0.826, 10.223, 24.573], [4.176, 7.594, 19.286], [7.775, 8.948, 20.902], [0.825, 3.603, 23.083], [4.326, 8.855, 23.096], [1.277, 9.184, 15.686], [6.077, 5.018, 22.601], [2.618, 4.939, 20.417], [0.747, 8.972, 21.001], [8.455, 4.136, 16.489], [4.324, 3.602, 23.085], [5.334, 9.523, 16.304], [4.333, 0.966, 20.486], [6.077, 10.268, 22.611], [0.824, 4.968, 24.558], [7.823, 10.222, 24.572], [7.827, 4.97, 24.558], [2.575, 5.017, 22.602], [7.81, 4.089, 20.896], [9.438, 6.752, 20.058], [2.456, 0.079, 20.368], [7.822, 2.165, 24.614], [1.372, 5.03, 16.197], [7.822, 7.409, 24.617], [9.073, 8.011, 14.806], [6.074, 6.265, 24.188], [7.943, 7.812, 19.187], [4.323, 2.163, 24.616], [0.825, 8.856, 23.098], [0.855, 7.723, 19.377], [9.874, 8.923, 16.293], [2.576, 2.488, 22.801], [9.575, 7.742, 22.806], [7.825, 8.856, 23.097], [9.574, 10.268, 22.616], [5.978, 4.807, 20.207], [6.074, 7.742, 22.805], [2.574, 10.269, 22.614], [9.574, 6.263, 24.188], [9.573, 1.021, 24.197], [2.574, 6.264, 24.188], [2.46, 9.017, 18.976], [9.538, 10.405, 20.557], [0.825, 2.165, 24.613], [9.684, 4.768, 20.426], [6.074, 1.017, 24.195], [0.061, 7.328, 17.461], [10.395, 5.287, 17.322], [0.627, 1.006, 20.481], [6.813, 0.718, 17.4], [0.911, 3.912, 21.012], [9.662, 9.207, 18.891], [9.727, 3.834, 18.69], [9.574, 2.49, 22.802], [4.329, 10.221, 24.57], [3.59, 3.21, 14.6], [4.326, 4.968, 24.558], [6.24, 6.777, 19.812], [4.17, 5.483, 19.067], [4.487, 8.918, 20.914], [3.241, 9.056, 16.118], [9.576, 5.017, 22.6], [6.073, 2.489, 22.802], [7.823, 3.604, 23.084], [2.575, 7.743, 22.806], [4.331, 3.903, 20.98], [5.971, 10.478, 20.542], [2.575, 1.019, 24.196], [2.587, 6.922, 20.409], [0.825, 7.409, 24.617], [7.845, 0.924, 20.032], [9.935, 4.143, 12.424], [8.838, 1.91, 17.715], [3.67, 7.513, 17.296], [4.314, 4.104, 12.268], [5.877, 9.274, 18.754], [1.002, 2.163, 16.841], [7.3, 4.951, 17.158], [0.606, 3.967, 11.323], [9.66, 5.621, 12.547], [6.186, 5.352, 16.227], [2.379, 1.127, 18.671], [3.659, 4.918, 16.304], [3.862, 8.174, 14.435], [3.331, 2.986, 17.428], [6.713, 4.138, 18.371], [8.113, 6.149, 17.768], [2.425, 1.765, 17.302], [10.307, 3.39, 13.658], [8.607, 3.475, 11.819], [6.42, 9.77, 17.311], [0.707, 1.288, 14.566], [8.126, 7.388, 12.987], [2.953, 0.691, 16.284]]}, "structure_after_r2SCAN": {"cell_angstrom": [10.5, 10.5, 30.0], "elements": "O Si Si O Si Si O O O O O O O O Si Si O Si O O Si O Si O O O O O O O O O Si Si Si Si O Si O O O O O O O O O Si Si Si O O Si O Si Si Si O O Si O Si O O O O O O O O Si O O O O Hf O Hf Hf O O Hf O O Hf O O O O O O O O O Hf O O O O Hf Hf O Hf Hf Hf O O Hf O Hf O O Hf Hf Hf O Hf O Hf Hf O Hf O O O O O O O O O O O O Hf O O Hf O O Hf Hf O O O P Nd O O O O P O O O O Nd O O O O P O O P Nd Nd O", "tags": "001111010100100111101010100001111000001110011111100001000101111000001001212112212111211222221112121212211222212222211212111111122121111222211212111111111111111111111111", "positions_angstrom": [[3.792, 8.636, 7.769], [7.759, 6.128, 6.036], [9.883, 1.034, 9.554], [5.446, 9.22, 12.56], [0.324, 8.543, 9.095], [3.061, 8.896, 10.41], [2.529, 9.743, 5.84], [4.234, 5.272, 10.004], [0.84, 8.974, 7.643], [9.774, 7.292, 9.181], [9.82, 1.981, 8.172], [0.315, 0.647, 6.152], [1.708, 8.19, 9.867], [5.934, 2.507, 5.746], [5.158, 8.145, 8.51], [5.825, 0.266, 12.087], [7.278, 0.582, 12.691], [3.162, 1.226, 9.161], [4.743, 1.328, 12.646], [5.305, 6.587, 8.128], [1.596, 2.64, 11.071], [7.894, 6.068, 7.647], [4.954, 5.25, 11.465], [7.062, 10.428, 5.7], [6.619, 2.928, 9.916], [6.581, 5.103, 5.588], [7.075, 1.338, 7.898], [5.059, 8.904, 5.463], [7.426, 7.683, 5.627], [4.591, 8.338, 10.012], [2.979, 8.557, 11.971], [5.934, 0.434, 10.443], [7.593, 3.995, 10.646], [0.003, 4.905, 6.175], [1.467, 10.311, 6.925], [2.9, 5.617, 5.969], [6.392, 8.9, 7.768], [5.436, 4.038, 6.053], [7.61, 8.759, 16.758], [4.835, 6.626, 12.355], [8.571, 1.005, 10.488], [0.161, 3.307, 6.022], [8.515, 2.015, 5.849], [6.6, 5.111, 11.35], [9.945, 0.294, 12.738], [0.59, 1.568, 10.472], [2.778, 2.634, 9.925], [8.626, 0.045, 11.893], [6.117, 1.504, 9.219], [7.073, 1.446, 6.279], [10.377, 5.223, 7.774], [4.625, 1.343, 8.477], [3.629, 8.592, 6.133], [8.604, 4.882, 9.752], [6.535, 8.962, 6.129], [9.963, 1.967, 6.552], [4.356, 5.309, 8.393], [2.331, 2.249, 12.482], [9.2, 5.596, 5.454], [3.881, 2.656, 13.032], [3.076, -0.003, 10.214], [4.252, 8.117, 12.847], [10.135, 9.938, 9.473], [1.372, 5.433, 5.501], [4.016, 4.548, 5.382], [2.956, 5.472, 7.595], [5.168, 4.098, 7.669], [2.117, 0.875, 7.999], [9.474, 0.338, 15.84], [3.246, 7.139, 5.561], [9.157, 5.873, 8.627], [8.356, 8.982, 11.549], [4.403, 7.096, 23.979], [1.09, 5.269, 18.399], [0.905, 9.911, 23.934], [4.293, 7.282, 18.75], [7.854, 8.719, 20.284], [0.905, 3.291, 22.444], [4.405, 8.542, 22.457], [1.232, 9.263, 15.39], [6.157, 4.706, 21.962], [2.699, 4.563, 19.717], [0.85, 8.636, 20.343], [8.481, 4.038, 15.81], [4.404, 3.29, 22.446], [5.245, 9.438, 15.879], [4.454, 0.718, 19.894], [6.156, 9.956, 21.972], [0.904, 4.656, 23.919], [7.902, 9.91, 23.934], [7.907, 4.657, 23.919], [2.655, 4.704, 21.963], [7.891, 3.771, 20.25], [9.519, 6.487, 19.43], [2.61, -0.249, 19.812], [7.902, 1.852, 23.975], [1.552, 4.909, 15.57], [7.902, 7.097, 23.978], [8.993, 7.96, 14.503], [6.153, 5.952, 23.549], [7.992, 7.55, 18.62], [4.402, 1.85, 23.977], [0.905, 8.544, 22.459], [0.934, 7.385, 18.722], [9.839, 8.854, 15.971], [2.655, 2.176, 22.162], [9.655, 7.43, 22.168], [7.904, 8.543, 22.458], [9.653, 9.956, 21.978], [6.074, 4.512, 19.624], [6.153, 7.429, 22.166], [2.654, 9.957, 21.975], [9.654, 5.951, 23.549], [9.653, 0.709, 23.558], [2.654, 5.952, 23.549], [2.537, 8.779, 18.239], [9.697, 10.139, 19.936], [0.904, 1.852, 23.974], [9.771, 4.498, 19.786], [6.154, 0.705, 23.556], [0.149, 7.052, 16.818], [10.526, 5.02, 16.614], [0.789, 0.684, 20.061], [6.56, 0.562, 17.233], [0.985, 3.612, 20.359], [9.748, 8.904, 18.253], [9.676, 3.633, 18.052], [9.653, 2.177, 22.164], [4.408, 9.908, 23.931], [3.858, 3.102, 14.525], [4.405, 4.656, 23.92], [6.343, 6.488, 19.306], [4.33, 5.206, 18.472], [4.43, 8.693, 20.328], [3.137, 8.997, 16.0], [9.655, 4.704, 21.962], [6.152, 2.177, 22.163], [7.903, 3.292, 22.445], [2.655, 7.43, 22.167], [4.421, 3.594, 20.348], [6.103, 10.276, 19.928], [2.654, 0.707, 23.557], [2.646, 6.574, 19.746], [0.904, 7.097, 23.978], [8.017, 0.718, 19.469], [9.93, 4.037, 12.43], [8.515, 1.872, 17.21], [3.781, 7.215, 16.823], [4.368, 3.934, 12.136], [5.816, 8.937, 18.277], [0.993, 2.168, 16.486], [7.335, 4.827, 16.504], [0.643, 3.963, 11.368], [9.597, 5.493, 12.624], [6.217, 5.251, 15.59], [2.389, 0.888, 18.198], [3.785, 4.834, 16.021], [3.708, 8.059, 14.328], [3.2, 3.009, 17.339], [6.777, 3.918, 17.676], [8.079, 6.026, 17.155], [2.402, 1.749, 16.955], [10.289, 3.202, 13.613], [8.632, 3.38, 11.753], [6.318, 9.608, 16.908], [0.726, 1.074, 14.38], [8.019, 7.225, 12.767], [2.955, 0.757, 15.86]]}, "notes_on_the_results": {"known_limit": "Where our DFT code holds a lanthanide's 4f shell in the core, it uses pslibrary's PAW files with an added f projector. That projector was set by agreement with VASP, so a repeat in VASP isn't wholly independent. "}, "run_times": ["melt and quench of 2 cells with the learned potential PET-MAD, 64 runs (168 atoms): 2,090 to 5,038 s each on 4 vCPUs (AMD EPYC, Intel Xeon).", "r²SCAN relaxation in our DFT code, 128 runs (168 atoms): 156 to 801 s each on 16 vCPUs (AMD EPYC, Intel Xeon).", "HSE06 single point in our DFT code, 4 runs (168 atoms): 459 to 855 s each on 16 vCPUs (AMD EPYC, Intel Xeon)."]}